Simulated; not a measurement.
{"formula": "CsAgH2", "space_group": "I-42d", "property": "lattice thermal conductivity", "of": {"temperature_K": 300}, "method": {"name": "the phonons' Boltzmann equation with three-phonon, four-phonon and isotope scattering, and wave-like tunnelling between branches, on forces from r²SCAN", "program": "The DFT code, phono3py 4.13 and FourPhonon 1.3, with our own scripts for the force constants", "known_error": "In our tests near 300 K, some in PBEsol, crystals that were too anharmonic for this method or had imaginary modes came out at 0.3 to 4 times the measured value."}, "notes": ["The crystal is taken as perfectly ordered, and any mixing of its elements on one kind of site, as in a solid solution, would usually lower the conductivity, and greatly if their masses differ widely.", "Wavevectors q are in the reciprocal axes of the conventional cell.", "The remaining notes are on the crystal's structure and ground state.", "The gap in r²SCAN is typically 20 to 30% too narrow, by our tests."], "caution": "Some of these results are doubtful; see the notes after them.", "structure": {"cell": {"a": 6.052, "c": 8.541}, "sites": [["Cs", "4a", 0, 0, 0], ["Ag", "4b", 0, 0, 0.5], ["H", "8d", 0.4803, 0.25, 0.125]], "relaxed_in": "r²SCAN", "starting_structure": "a calculated one from the Alexandria database"}, "values": {"conductivity_W_per_m_K": null}, "ground_state": {"method": "r²SCAN", "program": "dft", "energy_above_hull_meV_per_atom": 10, "magnetic_order": "none"}, "notes_on_the_results": {"notes": ["The conductivity isn't settled, since in displacements as large as thermal motion's at 300 K the cubic forces are 36.6% of the harmonic ones, and we trust force constants of the lattice at rest only up to 30%. The fitted force constants give no imaginary phonon.", "Its phonons' widths are on average 95.2% of their frequencies, counting none as over 100%, where we trust this perturbation theory only up to 8%. Without four-phonon scattering, whose calculated rates are unsure once they are so high, the mean width would be 59.7%. The solution itself came to 0.16 W/(m K), as a mean over directions. That and the figures below may be far off, and count as no values. In our tests, crystals that were too anharmonic mostly came out at 0.4 to 0.9 times their measured conductivities, but CuI at 4 times. The force constants were fitted to the forces in 140 randomly displaced supercells, with Born charges found by perturbation theory with r²SCAN.", "By direction, the solution came to 0.16 W/(m K) in the plane of a and b, and 0.16 along c.", "The heat capacity is 1.65 MJ/(m³ K). In displacements as large as classical thermal motion's, the cubic forces are 37% of the harmonic ones. The strongest bonds set that figure, which says little of a loosely held atom. Over all the modes, most of which carry little heat, the phonons' widths are on average 95.2% of their frequencies, and would be 59.7% without four-phonon scattering. Four-phonon collisions make 81% of the scattering of those that carry the heat.", "Half of the heat is carried by phonons below 47 cm⁻¹, and nine tenths below 276, in a spectrum that reaches 1480 and whose widest gap runs from 473 to 1351. Half is carried by free paths of over 0.07 nm, in modes that hold 9.3% of the heat capacity. Half is carried by phonons that are faster than 1.3 km/s, and half by those that live longer than 0.07 ps. These medians follow whichever modes still carry the heat, so more scattering can raise them.", "By frequency, in steps of 50 cm⁻¹ from zero, the shares of the heat are 56, 23, 2, 3, 5, 3 and 4%, with 5% above 350. By branch, counted from the lowest at each wavevector, the first 6 carry 23, 14, 17, 6, 8 and 2%, and the other 18 together 30%.", "These are the 8 modes with the largest shares of the heat on this mesh of 1,134 wavevectors, each with its number of equivalent wavevectors, its frequency, speed and lifetime, and their joint share: branch 3 at q = (1/9, 0, 1/7), ×8, 28 cm⁻¹, 3.4 km/s, 0.10 ps, 2.1%; branch 3 at q = (1/9, 0, 0), ×4, 19 cm⁻¹, 3.0 km/s, 0.17 ps, 1.9%; branch 2 at q = (4/9, 1/3, 1/7), ×16, 28 cm⁻¹, 0.99 km/s, 0.40 ps, 1.1%; branch 3 at q = (0, 0, 1/7), ×2, 14 cm⁻¹, 2.6 km/s, 0.31 ps, 1.1%; branch 1 at q = (2/9, 1/9, 1/7), ×16, 21 cm⁻¹, 1.8 km/s, 0.10 ps, 1.0%; branch 3 at q = (1/9, 1/9, 0), ×4, 23 cm⁻¹, 2.6 km/s, 0.14 ps, 1.0%; branch 2 at q = (5/9, 1/3, 1/7), ×16, 28 cm⁻¹, 0.88 km/s, 0.44 ps, 0.9%; branch 1 at q = (1/3, 2/9, 2/7), ×16, 27 cm⁻¹, 1.4 km/s, 0.17 ps, 0.9%. The modes nearest Γ also stand for the longer waves that the mesh misses, so their shares, and those of the lowest frequencies, depend on the mesh. The four-phonon rates are sampled at random, so the lifetime and share of a mode that is scattered mostly that way can be far off.", "It would be 64% higher without four-phonon scattering, the same with one isotope of each element, and the same by relaxation times. Tunnelling between modes gives 91% of it, or 0.14 W/(m K), which is left out of the shares of the heat above. In grains of 100 nm, whose walls scatter every phonon, it is 0.16 W/(m K), or 100% as much. That includes 0.14 W/(m K) of tunnelling, which was calculated again with the walls' scattering added to the modes' widths. Of the heat in those grains, tunnelling aside, half is carried below 47 cm⁻¹ and nine tenths below 276, and the lowest three branches carry 53%. With tunnelling, the conductivity within such a grain is 0.16 W/(m K) along a, 0.16 along b and 0.16 along c. Tunnelling isn't calculated again for the mean values without four-phonon scattering and with one isotope of each element, but is held at 0.14 W/(m K).", "By the fitted force constants, the lowest optical mode at Γ is 20 cm⁻¹, with 85% of its kinetic energy on H and 12% on Ag; and the lowest mode of the waves that double the cell, at the zone-boundary point q = (0, 0, 1), is 16 cm⁻¹, moving the atoms mostly perpendicular to c, with 76% of its kinetic energy on Cs and 22% on Ag. Under 40 cm⁻¹ the fit can be off by tens of cm⁻¹, and can hide a weak instability. A mode can be low because its atoms are heavy, so these shares needn't show which atom is held most loosely.", "At 300 K its phonons are strongly damped. Heat then also shifts their frequencies, which is left out, and can change the value by a third or more. The widths and the four-phonon share may be too high, and the conductivity too low, since the crystal has stiff bonds, with phonons up to 1480 cm⁻¹, and where such bonds swing, as in a molecular ion, this method can overstate four-phonon scattering. Hydrogen's zero-point motion is large, and its effect on the force constants is left out. In our test, r²SCAN gave LiH 1.5 times its measured conductivity, and NaH 3 times a pressed pellet's.", "In its harmonic spectrum, by frozen waves, a mode at Γ or on the zone's boundary is too soft, beside the calculation's noise, to be sure of its frequency or that it's real.", "The remaining notes are on the crystal's structure and ground state.", "Another structure of this formula, one from our own calculations in space group C2/c, lies 9 meV per atom below the crystal."]}, "run_times": {"this_property": ["Drawing of randomly displaced supercells: 2 s on 4 vCPUs (AMD EPYC).", "r²SCAN single point, 42 runs: from 5 s (40 atoms, 9 k-points) to 21 s (40 atoms, 12 k-points) on 16 vCPUs, summing to 8.1 min.", "r²SCAN single point, 102 runs: from 13 s (24 atoms, 12 k-points) to 44 s (40 atoms, 2×2×2 k-mesh) on 4 vCPUs (Intel Xeon), summing to 42 min.", "r²SCAN DFPT permittivity and Born charges with their ground state (8 atoms, 5×5×5 k-mesh, further k-points of its own for the field's response): 14 s on 16 vCPUs (Intel Xeon).", "phono3py and FourPhonon, phonon Boltzmann transport with three-phonon scattering and randomly sampled four-phonon processes, after a fit of force constants to given forces (8 atoms, 1,134 three-phonon q-points): 2.8 min on 16 vCPUs (AMD EPYC).", "Together these used 5.8 vCPU-hours."]}}